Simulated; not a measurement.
{"formula": "CsTl2NbS4", "space_group": "I-42m", "property": "Bader charges", "method": {"name": "r²SCAN+rVV10, with Bader's analysis of the density", "program": "our DFT code", "known_error": "In our tests on over 100 crystals, our DFT code's and VASP's mean charges of an element differed by 0.01 e in the median, and by about 0.3 e at most, in perchlorates, where our DFT code's match a calculation with all the electrons."}, "notes": ["A Bader charge is not an oxidation state: in a salt it's usually smaller, and in an alloy it also counts how the atoms share the space.", "Our own script averages the atoms' charges, and gives any maximum of the density on a bond between two like atoms of a non-metal or metalloid to those atoms.", "The values leave out spin–orbit coupling.", "The remaining notes are on the crystal's structure and ground state.", "The gap in r²SCAN+rVV10 is typically 20 to 30% too narrow, by our tests.", "With spin–orbit coupling a gap in r²SCAN+rVV10 is usually too narrow, so it needn't be nearer the real one than the gap without."], "structure": {"cell": {"a": 7.675, "c": 8.291}, "sites": [["Cs", "2a", 0, 0, 0], ["Tl", "4c", 0, 0.5, 0], ["Nb", "2b", 0, 0, 0.5], ["S", "8i", 0.1759, 0.1759, 0.3485]], "relaxed_in": "r²SCAN+rVV10", "starting_structure": "a calculated one from the Open Quantum Materials Database"}, "values": {"mean_charges_e": {"Cs": 0.79, "Tl": 0.61, "Nb": 1.91, "S": -0.98}, "mean_basin_volumes_Å3": {"Cs": 34.0, "Tl": 31.5, "Nb": 14.5, "S": 33.1}}, "ground_state": {"method": "r²SCAN+rVV10", "program": "our DFT code", "energy_above_hull_meV_per_atom": 19, "magnetic_order": "none"}, "run_times": {"this_property": ["Our DFT code, r²SCAN+rVV10 single point with Bader charges (8 atoms, 192 k-points): 25 s on 4 vCPUs (Intel Xeon)."]}}